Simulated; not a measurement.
{"formula": "Ba4RhPt", "space_group": "P2_1/c", "property": "Bader charges", "method": {"name": "r²SCAN, with Bader's analysis of the density", "program": "our DFT code", "known_error": "In our tests on over 100 crystals, our DFT code's and VASP's mean charges of an element differed by 0.01 e in the median, and by about 0.3 e at most, in perchlorates, where our DFT code's match a calculation with all the electrons."}, "notes": ["A Bader charge is not an oxidation state: in a salt it's usually smaller, and in an alloy it also counts how the atoms share the space.", "Our own script averages the atoms' charges, and gives any maximum of the density on a bond between two like atoms of a non-metal or metalloid to those atoms.", "Electrons between the atoms, as in an electride, count as an atom's unless the density has a maximum there.", "The values leave out spin–orbit coupling."], "caution": "The crystal's structure or ground state is in some doubt; see the notes after the results.", "values": {"mean_charges_e": {"Ba": 0.92, "Rh": -1.91, "Pt": -1.79}, "mean_basin_volumes_Å3": {"Ba": 39.9, "Rh": 46.9, "Pt": 46.7}}, "structure": {"cell": {"a": 8.722, "b": 7.415, "c": 8.732, "beta": 116.18}, "sites": [["Ba", "4e", 0.1453, 0.2009, 0.3465], ["Ba", "4e", 0.3455, 0.6916, 0.6435], ["Rh", "2a", 0, 0, 0], ["Pt", "2d", 0.5, 0, 0.5]], "relaxed_in": "r²SCAN", "starting_structure": "a calculated one from the Alexandria database"}, "ground_state": {"method": "r²SCAN", "program": "our DFT code", "energy_above_hull_meV_per_atom": 22, "magnetic_order": "ferromagnetic", "kind_of_order_is_decided_in_this_method": false}, "notes_on_the_results": {"notes": ["The remaining notes are on the crystal's structure and ground state.", "The magnetic order is undecided, since a rougher run with opposed spins, which are slight within the atomic spheres, ended near or below parallel spins and wasn't followed up. DFT often gives a metal weak moments that the real one lacks, so this one's may not be real."]}, "run_times": {"this_property": ["Our DFT code, r²SCAN single point with Bader charges (12 atoms, 192 k-points, spin-polarised): 84 s on 16 vCPUs (AMD EPYC)."]}}